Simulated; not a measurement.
{"formula": "Y2Rh4Ga5", "space_group": "Fmmm", "property": "electric field gradients and quadrupole couplings", "method": {"name": "r²SCAN", "program": "dft", "known_error": "In our tests on 74 crystals, 83 quadrupole couplings of various elements lay typically 10% from the measured ones, and within 25% four times in five, though small ones can be far off."}, "notes": ["The gradients are for atoms at rest. Vzz is the tensor's principal value of largest size. A coupling is the size of eQVzz/h, for the isotope's tabulated quadrupole moment Q (Stone, IAEA, INDC(NDS)-0833, 2021). A site's number counts its element's sites in the structure's order."], "caution": "Some of these results are doubtful; see the notes after them.", "structure": {"cell": {"a": 5.302, "b": 9.488, "c": 15.566}, "sites": [["Y", "8i", 0, 0, 0.3481], ["Rh", "16m", 0, 0.1586, 0.1264], ["Ga", "4a", 0, 0, 0], ["Ga", "8e", 0.25, 0.25, 0], ["Ga", "8f", 0.25, 0.25, 0.25]], "relaxed_in": "r²SCAN", "starting_structure": "a calculated one from the Alexandria database"}, "values": {"sites": {"Y": {"Vzz_1e21_V_per_m2": 13.0, "asymmetry": 0.37}, "Rh": {"Vzz_1e21_V_per_m2": 5.55, "asymmetry": 0.58}, "Ga1": {"Vzz_1e21_V_per_m2": 14.0, "asymmetry": 0.84, "Vzz_axis": "along a", "isotope": "69Ga", "quadrupole_coupling_size_MHz": 58.0, "highest_NQR_line_MHz": 32.3}, "Ga2": {"Vzz_1e21_V_per_m2": 12.3, "asymmetry": 0.87, "Vzz_axis": "at 90° to its shortest bond (to Rh)", "isotope": "69Ga", "quadrupole_coupling_size_MHz": 50.7, "highest_NQR_line_MHz": 28.3}, "Ga3": {"Vzz_1e21_V_per_m2": -8.81, "asymmetry": 0.05, "Vzz_axis": "along c", "isotope": "69Ga", "quadrupole_coupling_size_MHz": 36.4, "highest_NQR_line_MHz": 18.2}}}, "ground_state": {"method": "r²SCAN", "program": "dft", "energy_above_hull_meV_per_atom": 93, "magnetic_order": "none"}, "notes_on_the_results": {"notes": ["By Löwdin's projections, Ga1's p orbital along the axis of Vzz holds 0.64 electrons, and the two across it 0.81 each on average; Ga2's p orbital along the axis of Vzz holds 0.65 electrons, and the two across it 0.78 each on average; Ga3's p orbital along the axis of Vzz holds 0.84 electrons, and the two across it 0.75 each on average. These counts move charge from anions to cations, so they compare only between sites with like neighbours, and to about 0.03 electron. In our tests an imbalance of under 0.2 electron followed the gradient poorly.", "At Y and Rh, a coarser mesh of k-points may change the gradient by up to a quarter, or by 0.04 × 10²¹ V/m² where it is small.", "Where the asymmetry is near 1, Vzz's sign and axis say little."]}, "run_times": {"this_property": ["r²SCAN single point with electric field gradients (11 atoms, 1,029 k-points): 10 s on 16 vCPUs (AMD EPYC).", "r²SCAN single point with electric field gradients (11 atoms, 480 k-points): 31 s on 4 vCPUs (Intel Xeon).", "r²SCAN single point (11 atoms, 480 k-points): 27 s on 4 vCPUs (AMD EPYC).", "Together these used 6.5 vCPU-minutes."]}}